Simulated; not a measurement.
{"formula": "Y5SbSe5", "space_group": "C2/m", "property": "electric field gradients and quadrupole couplings", "method": {"name": "r²SCAN+rVV10", "program": "dft", "known_error": "In our tests on 74 crystals, 83 quadrupole couplings of various elements lay typically 10% from the measured ones, and within 25% four times in five, though small ones can be far off."}, "notes": ["The gradients are for atoms at rest. Vzz is the tensor's principal value of largest size. A coupling is the size of eQVzz/h, for the isotope's tabulated quadrupole moment Q (Stone, IAEA, INDC(NDS)-0833, 2021). A site's number counts its element's sites in the structure's order.", "Spin–orbit coupling is left out, which can move the gradients at and beside Sb. In our tests it moved some heavy elements' by next to nothing, and Bi's in Bi₂Se₃ by over half."], "caution": "Some of these results are doubtful; see the notes after them.", "structure": {"cell": {"a": 12.948, "b": 5.826, "c": 8.227, "beta": 108.24}, "sites": [["Y", "2a", 0, 0, 0], ["Y", "4i", 0.332, 0, 0.6569], ["Y", "4i", 0.3345, 0, 0.1784], ["Sb", "2b", 0, 0.5, 0], ["Se", "2d", 0, 0.5, 0.5], ["Se", "4i", 0.1644, 0, 0.3351], ["Se", "4i", 0.1708, 0, 0.8375]], "relaxed_in": "r²SCAN+rVV10", "starting_structure": "a calculated one from the Alexandria database"}, "values": {"sites": {"Y1": {"Vzz_1e21_V_per_m2": -6.41, "asymmetry": 0.11}, "Y2": {"Vzz_1e21_V_per_m2": -2.94, "asymmetry": 0.68}, "Y3": {"Vzz_1e21_V_per_m2": 3.87, "asymmetry": 0.9}, "Sb": {"Vzz_1e21_V_per_m2": 0.93, "asymmetry": 0.83, "Vzz_axis": "towards a neighbouring Y", "isotope": "121Sb", "quadrupole_coupling_size_MHz": 12.2, "highest_NQR_line_MHz": 3.32}, "Se1": {"Vzz_1e21_V_per_m2": -6.43, "asymmetry": 0.41}, "Se2": {"Vzz_1e21_V_per_m2": -2.97, "asymmetry": 0.32}, "Se3": {"Vzz_1e21_V_per_m2": -3.68, "asymmetry": 0.13}}}, "ground_state": {"method": "r²SCAN+rVV10", "program": "dft", "energy_above_hull_meV_per_atom": 26, "magnetic_order": "none"}, "notes_on_the_results": {"notes": ["At Sb, a coarser mesh of k-points changes the gradient by 15%.", "By Löwdin's projections, Sb's p orbital along the axis of Vzz holds 1.34 electrons, and the two across it 1.33 each on average. These counts move charge from anions to cations, so they compare only between sites with like neighbours, and to about 0.03 electron. In our tests an imbalance of under 0.2 electron followed the gradient poorly.", "At Y1, Y2, Y3, Se1, Se2 and Se3, a coarser mesh of k-points may change the gradient by up to a quarter, or by 0.04 × 10²¹ V/m² where it is small.", "Where the asymmetry is near 1, Vzz's sign and axis say little."]}, "run_times": {"this_property": ["r²SCAN+rVV10 single point with electric field gradients, 2 runs (11 atoms): 16 s (288 k-points) and 24 s (648 k-points) on 16 vCPUs (AMD EPYC).", "r²SCAN+rVV10 single point (11 atoms, 288 k-points): 21 s on 16 vCPUs (AMD EPYC).", "Together these used 16 vCPU-minutes."]}}